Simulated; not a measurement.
{"material": "amorphous SiO₂/largely crystalline HfO₂ with an oxide layer of 75% Tb and 25% P", "family": "dipole layers between amorphous silica and largely crystalline hafnia", "design": {"dopant": "Tb", "codopant": "P", "share": 25}, "added_cations_1e14_per_cm2": {"P": 1.81, "Tb": 5.44}, "method": "Learned potentials made this structure. NEP89 quenched the two films, and PET-MAD relaxed them, and then, with every mass set to 25 u, melted the middle of the stack at 5000 K, held it at 3200 K for 4.5 ps, cooled it to 1400 K in 9 ps and then to 100 K, and relaxed it. r²SCAN in our DFT code at 500 eV (PAW, Γ point, dipole correction) then relaxed it for up to 12 steps, towards 0.12 eV/Å. Atoms tagged 0 stayed where the potentials put them, and those tagged 2 moved as one body. The undoped stacks' and crystalline oxides' values were calculated beforehand in our DFT code, with the same PAW files. A threshold shift is the vacuum step of a blank, which is the same stack with a layer of HfO₂, less this stack's. The learned potential is poor for open 4f shells, so it melted Y in place of Tb, and only the DFT relaxation tells the two apart. There Tb is trivalent, with its 4f electrons held in the core, so their levels are left out of the gap. In trials with P alone, no chain of bonds joined the silica to the hafnia in 3 of 16 cells. The shift of such a cell is that of two separate faces with the oxide between them, and not of a bonded gate stack.", "check_against_measurements": "This method missed its check: for six elements, differences between mean shifts were 0.32 V off, where 0.25 was allowed and predicting no change gives 0.44. That supports a large change's direction, and not its size. The other quantities are unchecked. No measured shift was compared for P. No measured shift was compared for Tb.", "limits": "There is no silicon channel, gate metal or fixed charge, and the layer was put at the interface by hand. The potentials have no explicit long-range electrostatics. PET-MAD's energies favour large dipoles more than r²SCAN's do, so it probably exaggerates differences between layers. The slab's free faces can set its gap. The melt's height is fixed by an assumed volume for each oxide, which the added thickness mostly repeats.", "note": "This is one small glass. Its step scatters from glass to glass by 0.6 to 1.2 V, depending on the layer, so only the mean of many is a prediction. A state's shares are as our DFT code divides it among the atoms, and another division would give other shares.", "caution": "Some of these results are doubtful; see the notes after them.", "zero_of_the_shifts": "The blank only adds HfO₂ to HfO₂, which should shift nothing, yet its vacuum step lies 0.26 ± 0.05 V from that of the stack with no layer, for an unknown cause. So the zero of these shifts is unsure by about that much, and those from the blank were mostly more negative than the measured ones.", "threshold_shift_of_all_cells_V": {"mean": -0.314, "standard_error": 0.079, "cells": 126, "mean_from_the_stack_with_no_layer": -0.048}, "r2SCAN": {"vacuum_step_hafnia_less_silica_eV": -2.52, "slab_gap_eV": 3.587, "highest_filled_state_shares": {"Si": 0.03, "O": 0.95, "Hf": 0.0, "Tb": 0.02, "P": 0.0}, "lowest_empty_state_shares": {"Si": 0.0, "O": 0.4, "Hf": 0.6, "Tb": 0.0, "P": 0.0}, "threshold_shift_V": 0.378, "largest_force_left_eV_per_angstrom": 0.22, "dopants": {"P": {"effective_coordination_number": 3.88, "oxygen_bond_angstrom": 1.536, "share_of_its_oxygens_on_Si": 0.12, "share_of_its_oxygens_on_Hf": 0.62}, "Tb": {"effective_coordination_number": 5.21, "oxygen_bond_angstrom": 2.261, "share_of_its_oxygens_on_Si": 0.47, "share_of_its_oxygens_on_Hf": 0.5}}, "Si_O_Si_bridges": 40, "oxygens_on_one_Si": 15, "O_O_bonds": 0}, "structure_from_the_learned_potentials": {"cell_angstrom": [10.5, 10.5, 30.0], "elements": "Si Si O O O Si O Si Si O O Si O O Si O O O O O O Si O O Si Si Si Si O O O Si O O O O Si O Si O O O O O Si O O O Si O O Si O Si O O Si O O O Si O Si O O O O O Si O Si O Hf O Hf O O O O O O O O O Hf Hf Hf Hf O O O O O O O Hf Hf Hf O O O O O Hf Hf O O O O Hf O Hf O O O Hf O Hf Hf O Hf O O Hf O O O O Hf Hf Hf O Hf O O O O O Hf O Hf O O O Tb Tb Tb Tb O O P O O O O O O O O Tb P O O O O Tb", "tags": "1101001110111000010010110100001001100010000000110111110001011111001110111111111111212121212221121122212222212222121221221212122121211121211112221111111111111111111111", "positions_angstrom": [[5.928, 2.756, 14.846], [5.769, 7.55, 9.784], [6.332, 1.3, 5.463], [4.606, 9.326, 14.471], [5.314, 8.679, 8.67], [4.929, 1.329, 6.316], [3.943, 2.25, 11.307], [8.082, 3.024, 10.621], [5.688, 10.378, 13.931], [9.841, 3.925, 7.19], [6.591, 2.331, 10.823], [8.419, 8.938, 13.541], [0.704, 5.725, 12.685], [1.359, 10.039, 5.709], [8.41, 9.022, 7.657], [3.289, 8.158, 5.89], [5.456, 6.79, 6.686], [8.265, 3.989, 11.867], [3.045, 9.826, 7.902], [9.927, 9.384, 7.228], [4.557, 6.603, 10.29], [8.284, 3.799, 7.651], [1.545, 0.956, 10.402], [8.006, 7.397, 13.874], [10.483, 0.13, 6.354], [1.8, 6.447, 11.852], [7.74, 1.018, 6.237], [6.879, 6.454, 7.38], [4.402, 2.863, 6.396], [0.426, 1.409, 7.225], [9.24, 1.844, 10.576], [3.821, 6.833, 6.669], [3.861, 0.31, 5.626], [4.954, 3.58, 15.874], [10.304, 9.643, 17.178], [8.003, 7.577, 7.052], [0.567, 2.962, 7.616], [3.082, 6.84, 8.147], [0.379, 2.125, 10.601], [7.867, 2.301, 7.224], [8.279, 9.181, 9.249], [9.19, 0.723, 5.483], [6.716, 6.516, 9.0], [3.444, 5.372, 6.042], [4.472, 10.071, 8.676], [1.948, 3.514, 7.042], [9.658, 9.184, 14.572], [3.986, 10.429, 10.203], [2.856, 9.693, 6.272], [5.673, 3.044, 13.285], [5.49, 0.572, 12.505], [3.464, 5.836, 9.361], [6.628, 8.192, 10.983], [10.074, 10.316, 15.72], [8.104, 3.951, 9.243], [0.556, 2.949, 9.234], [3.469, 4.04, 6.992], [2.349, 7.811, 12.38], [7.447, 10.14, 7.019], [8.525, 5.168, 14.883], [5.443, 2.099, 11.923], [2.632, 0.51, 12.704], [3.582, 4.579, 15.634], [2.671, 3.893, 14.539], [3.98, 4.497, 8.497], [5.157, 0.792, 7.85], [2.248, 5.718, 10.472], [8.763, 9.291, 12.001], [2.998, 0.872, 11.149], [7.414, 4.981, 6.956], [8.265, 8.395, 10.702], [9.059, 7.027, 10.842], [9.556, 3.75, 19.064], [9.233, 5.387, 20.244], [7.644, 6.806, 20.368], [4.184, 7.352, 18.777], [9.508, 7.886, 20.895], [2.406, 5.386, 20.39], [8.017, 7.787, 18.731], [9.676, 6.933, 16.632], [6.577, 5.896, 16.95], [9.416, 2.562, 20.826], [2.485, 9.546, 24.529], [6.089, 2.582, 20.917], [2.483, 2.862, 23.003], [4.292, 1.816, 20.425], [5.982, 8.111, 23.009], [2.323, 3.872, 18.935], [4.233, 6.708, 22.523], [5.455, 0.182, 20.267], [9.484, 9.542, 24.534], [7.732, 9.23, 22.716], [2.482, 1.486, 24.476], [0.658, 5.106, 18.69], [9.125, 3.992, 17.029], [4.235, 0.197, 24.1], [9.542, 9.034, 18.929], [7.108, 0.162, 16.85], [2.483, 6.736, 24.478], [0.733, 9.229, 22.713], [0.736, 6.709, 22.522], [8.751, 0.735, 15.972], [0.733, 3.98, 22.71], [5.983, 2.863, 23.003], [7.734, 0.195, 24.102], [2.481, 4.294, 24.53], [7.731, 6.71, 22.522], [2.431, 2.707, 20.884], [4.232, 1.458, 22.519], [7.734, 5.446, 24.102], [0.736, 1.458, 22.518], [9.483, 2.862, 23.003], [6.258, 5.471, 19.892], [5.984, 4.291, 24.532], [7.73, 2.82, 18.888], [4.233, 5.446, 24.104], [7.734, 1.458, 22.519], [7.894, 6.969, 16.0], [0.734, 5.445, 24.101], [9.484, 6.733, 24.476], [0.943, 1.172, 20.472], [4.234, 3.98, 22.715], [0.73, 7.806, 18.939], [9.483, 8.112, 23.007], [5.773, 7.885, 20.867], [4.236, 9.232, 22.712], [9.483, 1.482, 24.472], [2.42, 8.134, 15.96], [2.484, 8.112, 23.006], [4.109, 9.147, 19.976], [0.734, 0.197, 24.099], [7.831, 0.044, 18.692], [4.326, 6.137, 20.381], [6.758, 8.762, 16.44], [5.983, 9.54, 24.537], [2.76, 7.914, 20.922], [9.484, 4.292, 24.53], [9.832, 0.049, 20.245], [7.686, 1.37, 20.302], [4.054, 9.909, 17.958], [0.604, 6.469, 20.378], [5.984, 1.48, 24.47], [7.734, 3.98, 22.713], [5.98, 6.731, 24.478], [1.384, 2.325, 13.903], [1.186, 6.758, 17.036], [2.389, 9.306, 14.095], [6.097, 4.127, 18.056], [2.692, 0.138, 20.4], [7.398, 3.082, 15.519], [8.826, 3.807, 15.535], [9.898, 3.08, 14.792], [7.198, 9.858, 14.005], [3.333, 1.822, 18.488], [4.308, 4.019, 19.416], [3.373, 0.998, 16.094], [0.701, 2.503, 18.919], [5.884, 1.121, 15.053], [0.741, 2.825, 11.984], [9.056, 5.738, 12.585], [4.009, 0.895, 17.422], [4.144, 6.048, 15.408], [2.753, 4.647, 17.092], [5.522, 1.377, 17.562], [0.881, 0.431, 15.012], [4.547, 7.842, 16.489]]}, "structure_after_r2SCAN": {"cell_angstrom": [10.5, 10.5, 30.0], "elements": "Si Si O O O Si O Si Si O O Si O O Si O O O O O O Si O O Si Si Si Si O O O Si O O O O Si O Si O O O O O Si O O O Si O O Si O Si O O Si O O O Si O Si O O O O O Si O Si O Hf O Hf O O O O O O O O O Hf Hf Hf Hf O O O O O O O Hf Hf Hf O O O O O Hf Hf O O O O Hf O Hf O O O Hf O Hf Hf O Hf O O Hf O O O O Hf Hf Hf O Hf O O O O O Hf O Hf O O O Tb Tb Tb Tb O O P O O O O O O O O Tb P O O O O Tb", "tags": "1101001110111000010010110100001001100010000000110111110001011111001110111111111111212121212221121122212222212222121221221212122121211121211112221111111111111111111111", "positions_angstrom": [[6.166, 2.54, 14.544], [5.786, 7.561, 9.788], [6.332, 1.3, 5.463], [4.978, 9.075, 14.174], [5.314, 8.679, 8.67], [4.929, 1.329, 6.316], [3.983, 2.186, 11.16], [8.084, 2.896, 10.513], [5.99, 10.188, 13.638], [9.841, 3.925, 7.19], [6.596, 2.194, 10.556], [8.742, 8.803, 13.356], [0.832, 5.692, 12.698], [1.359, 10.039, 5.709], [8.41, 9.022, 7.657], [3.289, 8.158, 5.89], [5.456, 6.79, 6.686], [8.272, 3.746, 11.842], [3.045, 9.826, 7.902], [9.927, 9.384, 7.228], [4.575, 6.61, 10.288], [8.284, 3.799, 7.651], [1.535, 0.911, 10.33], [8.308, 7.29, 13.747], [10.483, 0.13, 6.354], [1.937, 6.41, 11.868], [7.74, 1.018, 6.237], [6.879, 6.454, 7.38], [4.402, 2.863, 6.396], [0.426, 1.409, 7.225], [9.216, 1.697, 10.399], [3.821, 6.833, 6.669], [3.861, 0.31, 5.626], [5.193, 3.367, 15.566], [10.655, 9.441, 16.917], [8.003, 7.577, 7.052], [0.567, 2.962, 7.616], [3.082, 6.84, 8.147], [0.329, 2.033, 10.516], [7.867, 2.301, 7.224], [8.279, 9.181, 9.249], [9.19, 0.723, 5.483], [6.716, 6.516, 9.0], [3.444, 5.372, 6.042], [4.472, 10.071, 8.676], [1.948, 3.514, 7.042], [10.009, 9.13, 14.309], [3.976, 10.353, 10.194], [2.856, 9.693, 6.272], [5.847, 2.891, 13.028], [5.612, 0.432, 12.275], [3.491, 5.839, 9.348], [6.697, 8.159, 10.985], [10.375, 10.186, 15.518], [8.104, 3.951, 9.243], [0.556, 2.949, 9.234], [3.469, 4.04, 6.992], [2.54, 7.748, 12.387], [7.447, 10.14, 7.019], [8.609, 4.987, 14.585], [5.501, 1.96, 11.695], [2.674, 0.519, 12.604], [3.764, 4.217, 15.251], [3.083, 3.582, 13.984], [3.98, 4.497, 8.497], [5.157, 0.792, 7.85], [2.292, 5.686, 10.468], [9.068, 9.103, 11.811], [2.993, 0.844, 11.051], [7.414, 4.981, 6.956], [8.329, 8.274, 10.603], [9.034, 6.851, 10.636], [9.851, 3.355, 18.688], [9.563, 4.968, 19.871], [7.999, 6.39, 19.886], [4.532, 6.958, 18.341], [9.832, 7.483, 20.41], [2.753, 4.97, 19.923], [8.466, 7.218, 18.134], [10.182, 6.678, 16.055], [6.638, 5.765, 16.475], [9.749, 2.165, 20.397], [2.86, 9.112, 24.046], [6.461, 2.185, 20.433], [2.858, 2.427, 22.52], [4.688, 1.408, 19.927], [6.357, 7.676, 22.526], [2.615, 3.436, 18.496], [4.608, 6.273, 22.04], [5.814, -0.241, 19.86], [9.859, 9.108, 24.051], [8.108, 8.795, 22.233], [2.857, 1.051, 23.993], [0.95, 4.682, 18.278], [8.956, 4.125, 16.885], [4.61, -0.238, 23.618], [9.912, 8.612, 18.52], [7.394, -0.055, 16.584], [2.858, 6.302, 23.996], [1.108, 8.795, 22.23], [1.111, 6.274, 22.039], [9.043, 0.573, 15.799], [1.108, 3.545, 22.228], [6.358, 2.428, 22.52], [8.109, -0.239, 23.619], [2.856, 3.86, 24.047], [8.107, 6.275, 22.04], [2.807, 2.273, 20.412], [4.607, 1.024, 22.036], [8.109, 5.011, 23.619], [1.111, 1.023, 22.035], [9.858, 2.427, 22.52], [6.638, 5.047, 19.428], [6.36, 3.856, 24.05], [8.122, 2.243, 18.373], [4.608, 5.011, 23.621], [8.11, 1.023, 22.036], [8.263, 6.772, 15.864], [1.109, 5.011, 23.618], [9.859, 6.298, 23.993], [1.326, 0.74, 19.984], [4.609, 3.546, 22.232], [1.093, 7.39, 18.475], [9.858, 7.677, 22.524], [6.172, 7.466, 20.389], [4.611, 8.798, 22.229], [9.858, 1.047, 23.989], [2.797, 8.052, 15.807], [2.859, 7.678, 22.523], [4.468, 8.731, 19.548], [1.109, -0.238, 23.616], [8.121, -0.511, 18.375], [4.669, 5.704, 19.892], [7.151, 8.571, 16.108], [6.358, 9.105, 24.054], [3.13, 7.467, 20.46], [9.859, 3.858, 24.048], [10.188, -0.354, 19.834], [8.064, 0.908, 19.868], [4.474, 9.556, 17.554], [0.968, 6.049, 19.886], [6.359, 1.046, 23.988], [8.109, 3.546, 22.23], [6.356, 6.297, 23.995], [1.478, 2.223, 13.722], [1.694, 6.374, 16.498], [2.713, 9.312, 14.052], [6.503, 3.813, 17.549], [3.047, -0.316, 19.957], [7.612, 2.866, 15.295], [8.95, 3.74, 15.376], [10.182, 3.038, 14.948], [7.53, 9.79, 13.703], [3.506, 1.374, 18.068], [4.638, 3.645, 18.866], [3.729, 0.585, 15.675], [0.976, 2.101, 18.485], [6.155, 0.926, 14.774], [0.59, 2.755, 11.908], [9.183, 5.561, 12.35], [4.301, 0.527, 17.034], [3.987, 5.791, 15.228], [2.839, 4.043, 16.606], [5.756, 1.142, 17.285], [1.173, 0.391, 14.935], [4.957, 7.532, 16.099]]}, "notes_on_the_results": {"known_limit": "Where our DFT code holds a lanthanide's 4f shell in the core, it uses pslibrary's PAW files with an added f projector. That projector was set by agreement with VASP, so a repeat in VASP isn't wholly independent. "}, "run_times": ["melt and quench of 2 cells with the learned potential PET-MAD, 64 runs (166 atoms): 2,420 to 5,360 s each on 4 vCPUs (AMD EPYC, Intel Xeon).", "r²SCAN relaxation in our DFT code, 128 runs (166 atoms): 146 to 1,028 s each on 16 vCPUs (AMD EPYC, Intel Xeon).", "HSE06 single point in our DFT code, 4 runs (166 atoms): 544 to 955 s each on 16 vCPUs (AMD EPYC, Intel Xeon)."]}